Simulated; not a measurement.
{"formula": "CaSbO2Br", "space_group": "P2_1/m", "property": "electric field gradients and quadrupole couplings", "method": {"name": "r²SCAN", "program": "dft", "known_error": "In our tests on 74 crystals, 83 quadrupole couplings of various elements lay typically 10% from the measured ones, and within 25% four times in five, though small ones can be far off."}, "notes": ["The gradients are for atoms at rest. Vzz is the tensor's principal value of largest size. A coupling is the size of eQVzz/h, for the isotope's tabulated quadrupole moment Q (Stone, IAEA, INDC(NDS)-0833, 2021). A site's number counts its element's sites in the structure's order.", "Spin–orbit coupling is left out, which can move the gradients at and beside Sb. In our tests it moved some heavy elements' by next to nothing, and Bi's in Bi₂Se₃ by over half.", "The remaining notes are on the crystal's structure and ground state.", "The gap in r²SCAN is typically 20 to 30% too narrow, by our tests."], "structure": {"cell": {"a": 6.775, "b": 4.053, "c": 7.637, "beta": 104.5}, "sites": [["Ca", "2e", 0.1733, 0.25, 0.4249], ["Sb", "2e", 0.1553, 0.25, 0.9077], ["O", "2e", 0.9698, 0.25, 0.0895], ["O", "2e", 0.9902, 0.25, 0.6554], ["Br", "2e", 0.5645, 0.25, 0.3152]], "relaxed_in": "r²SCAN", "starting_structure": "a calculated one, made by putting other elements into a structure from the Materials Project or the Crystallography Open Database and relaxing it with the learned potential PET-OMat"}, "values": {"sites": {"Ca": {"Vzz_1e21_V_per_m2": -2.52, "asymmetry": 0.22, "isotope": "43Ca", "quadrupole_coupling_size_MHz": 2.48, "highest_NQR_line_MHz": 0.53}, "Sb": {"Vzz_1e21_V_per_m2": -35.2, "asymmetry": 0.5, "isotope": "121Sb", "quadrupole_coupling_size_MHz": 463, "highest_NQR_line_MHz": 133}, "O1": {"Vzz_1e21_V_per_m2": -5.55, "asymmetry": 0.3, "isotope": "17O", "quadrupole_coupling_size_MHz": 3.43, "highest_NQR_line_MHz": 1.01}, "O2": {"Vzz_1e21_V_per_m2": 7.08, "asymmetry": 0.33, "isotope": "17O", "quadrupole_coupling_size_MHz": 4.39, "highest_NQR_line_MHz": 1.29}, "Br": {"Vzz_1e21_V_per_m2": 5.12, "asymmetry": 0.62, "Vzz_axis": "at 22° to its shortest bond (to Ca)", "isotope": "79Br", "quadrupole_coupling_size_MHz": 38.2, "highest_NQR_line_MHz": 20.3}}}, "ground_state": {"method": "r²SCAN", "program": "dft", "energy_above_hull_meV_per_atom": 0, "magnetic_order": "none"}, "notes_on_the_results": {"notes": ["By Löwdin's projections, Br's p orbital along the axis of Vzz holds 1.81 electrons, and the two across it 1.86 each on average. These counts move charge from anions to cations, so they compare only between sites with like neighbours, and to about 0.03 electron. In our tests an imbalance of under 0.2 electron followed the gradient poorly."]}, "run_times": {"this_property": ["r²SCAN single point with electric field gradients (10 atoms, 180 k-points): 15 s on 4 vCPUs (Intel Xeon).", "r²SCAN single point (10 atoms, 180 k-points): 21 s on 4 vCPUs (Intel Xeon).", "Together these used 2.4 vCPU-minutes."]}}